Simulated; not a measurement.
{"formula": "Sc(HPO4)(H2PO4)·H2O", "space_group": "P2_1/c", "property": "elastic stiffness", "method": {"name": "r²SCAN, from the stresses under strains of about 1% with the atoms relaxed, at 0 K", "program": "dft", "known_error": "In our tests of r²SCAN on semiconductors and insulators without moments, the bulk modulus was typically 6% from the measured one (167 crystals), and the shear modulus 4%, mostly too high (57)."}, "notes": ["The constants are the independent ones, in Voigt's notation, with x along a and y in the plane of a and b.", "The first three moduli are a polycrystal's, as Hill's means of Reuss's and Voigt's bounds, and they give the sound speeds and the Debye temperature. The hydrostatic bulk modulus is a single crystal's, in the limit of zero pressure. The minimum conductivity is Cahill's estimate of what vibrations alone would carry in the same solid fully disordered, at high temperature, and isn't the crystal's.", "An elastically stable crystal can still have unstable vibrations.", "The remaining notes are on the crystal's structure and ground state.", "The gap in r²SCAN is typically 20 to 30% too narrow, by our tests."], "caution": "The crystal's structure or ground state is in some doubt; see the notes after the results.", "structure": {"cell": {"a": 5.343, "b": 8.965, "c": 14.812, "beta": 96.15}, "sites": [["Sc", "4e", 0.238, 0.0251, 0.3456], ["H", "4e", 0.1423, 0.4924, 0.3575], ["H", "4e", 0.2461, 0.1894, 0.9385], ["H", "4e", 0.2401, 0.7085, 0.0441], ["H", "4e", 0.3445, 0.1892, 0.177], ["H", "4e", 0.4205, 0.4992, 0.4016], ["P", "4e", 0.2254, 0.1634, 0.5627], ["P", "4e", 0.2827, 0.7574, 0.6914], ["O", "4e", 0.0432, 0.6169, 0.9269], ["O", "4e", 0.0881, 0.6251, 0.2082], ["O", "4e", 0.2538, 0.0363, 0.9104], ["O", "4e", 0.2372, 0.6122, 0.7396], ["O", "4e", 0.2444, 0.1978, 0.4588], ["O", "4e", 0.2598, 0.7106, 0.5879], ["O", "4e", 0.2923, 0.1833, 0.1096], ["O", "4e", 0.4176, 0.0455, 0.5918], ["O", "4e", 0.4482, 0.186, 0.2812]], "relaxed_in": "r²SCAN", "starting_structure": "a measured one from the Crystallography Open Database"}, "values": {"bulk_modulus_GPa": 28.2, "shear_modulus_GPa": 21.0, "young_modulus_GPa": 50.5, "poisson_ratio": 0.2, "elastically_stable": true, "elastic_constants_GPa": {"C11": 93.0, "C12": 8.8, "C13": 24.4, "C22": 32.6, "C23": 16.3, "C33": 63.5, "C44": 28.2, "C55": 24.8, "C66": 15.8, "C15": -4.1, "C25": -8.3, "C35": 3.3, "C46": -0.2}, "density_g_per_cm3": 2.41, "hydrostatic_bulk_modulus_GPa": 24.4, "bulk_modulus_bounds_GPa": [24.4, 32.0], "shear_modulus_bounds_GPa": [18.9, 23.1], "universal_anisotropy_index": 1.4, "bulk_over_shear_modulus": 1.34, "young_moduli_along_x_y_z_GPa": [82.4, 25.0, 48.2], "linear_compressibilities_along_x_y_z_per_TPa": [7.14, 28.8, 5.09], "longitudinal_sound_speed_km_per_s": 4.83, "transverse_sound_speed_km_per_s": 2.95, "mean_sound_speed_km_per_s": 3.26, "debye_temperature_K": 445, "minimum_lattice_thermal_conductivity_W_per_m_K": 1.3}, "ground_state": {"method": "r²SCAN", "program": "dft", "energy_above_hull_meV_per_atom": 14, "magnetic_order": "none"}, "notes_on_the_results": {"notes": ["The remaining notes are on the crystal's structure and ground state.", "The crystal's relaxation moved far from the starting structure."]}, "run_times": {"this_property": ["r²SCAN relaxation in a fixed cell for the elastic constants, 9 runs (68 atoms, 30 k-points): from 17 s (1 step) to 1.9 min (9 steps) on 16 vCPUs, summing to 8.3 min."]}}